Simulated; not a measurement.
{"formula": "CuHgSBr", "space_group": "Pmma", "property": "effective masses", "method": {"name": "r²SCAN+rVV10 without spin–orbit coupling or phonons, as the bare bands' conductivity masses, averaged over each edge's carriers at 300 K", "program": "The DFT code and BoltzTraP2 26.3.1"}, "notes": ["A carrier's mass is the harmonic mean over directions.", "The distance to the next band is the least at one k-point, among the states within 0.1 eV of the edge.", "Coordinates of k are in the reciprocal axes of the conventional cell.", "The remaining notes are on the crystal's structure and ground state.", "A measured crystal that otherwise matches it is reported with a distortion to a lower symmetry, which the calculated one lacks.", "r²SCAN binds monovalent Cu in halides too weakly against divalent Cu and the metal, by 0.3 to 0.5 eV for each Cu atom in our tests against measurement. So it makes the real CuCl, CuBr and CuI unstable, and halides with less Cu too stable.", "r²SCAN+rVV10 puts Cu's and Ag's filled d levels too high, so such a compound's gap is typically 0.6 to 1.1 eV too narrow, and can close."], "caution": "Some of these results are doubtful; see the notes after them.", "values": {"electron_mass_mₑ": 0.32, "electron_masses_by_direction_mₑ": {"along a": 0.24, "along c": 0.32, "along b": 0.47}, "electron_density_of_states_mass_mₑ": 0.32, "effective_density_of_conduction_states_at_300_K_per_cm3": 4.5e+18, "conduction_bottom_at": "Γ", "distance_to_the_next_conduction_band_eV": 0.62, "hole_mass_mₑ": 1.1, "hole_masses_by_direction_mₑ": {"along b": 0.41, "along a": 5.1, "along c": 12}, "hole_density_of_states_mass_mₑ": 3.2, "effective_density_of_valence_states_at_300_K_per_cm3": 1.4e+20, "valence_top_at": "near k = (0.27, 0, 0.5)", "distance_to_the_next_valence_band_eV": 0.0}, "structure": {"cell": {"a": 10.061, "b": 4.048, "c": 9.225}, "sites": [["Cu", "4i", 0.075, 0, 0.293], ["Hg", "2b", 0, 0.5, 0], ["Hg", "2f", 0.25, 0.5, 0.7229], ["S", "4j", 0.0116, 0.5, 0.7408], ["Br", "2e", 0.25, 0, 0.0525], ["Br", "2e", 0.25, 0, 0.4748]], "relaxed_in": "r²SCAN+rVV10", "starting_structure": "a calculated one from the Materials Project"}, "ground_state": {"method": "r²SCAN+rVV10", "program": "dft", "energy_above_hull_meV_per_atom": 26, "magnetic_order": "none"}, "notes_on_the_results": {"notes": ["The gap of these bands, 0.92 eV, is well under HSE06's with spin–orbit coupling, 1.91, so a light band's mass is probably too light.", "The remaining notes are on the crystal's structure and ground state.", "Another structure of this formula, one from the Materials Project in space group Pbam, lies 9 meV per atom below the crystal."], "on_the_method": {"known_error": "These bands' gap is far from HSE06's, which our tests don't cover, and a light band's mass can then be off by a factor of two or more."}}, "run_times": {"this_property": ["r²SCAN+rVV10 single point with band energies, 6 runs (16 atoms, 72 k-points): from 11 s (bands at 36 k-points) to 33 s (bands at 320 k-points) on 16 vCPUs (AMD EPYC), summing to 2.3 min.", "r²SCAN+rVV10 single point with band energies (16 atoms, 72 k-points, bands at 1 k-point): 16 s on 4 vCPUs (AMD EPYC).", "BoltzTraP2, band interpolation and Boltzmann transport (16 atoms, 8 bands, 608 irreducible k-points): 14 s on 4 vCPUs (AMD EPYC).", "Together these used 39 vCPU-minutes."]}}